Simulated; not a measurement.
{"defect": "a dangling bond on N, backed by two Al and one Ga", "passivant": "Se in place of the N", "place": "1.0 Å into the Al₀.₂₅Ga₀.₇₅N from interface 2, the N face, (000-1), of Al₀.₂₅Ga₀.₇₅N under SiO₂", "stack": "SiO₂ on the polar faces of Al₀.₂₅Ga₀.₇₅N", "series": ["one dangling bond's passivants (at H174, a dangling bond on N, backed by two Al and one Ga) in a stack of SiO₂ on the polar faces of Al₀.₂₅Ga₀.₇₅N, by the passivant", "Se in place of the N on the dangling bonds in a stack of SiO₂ on the polar faces of Al₀.₂₅Ga₀.₇₅N"], "model": "The clean cell has 266 atoms and is 11.5 × 11.5 Å in the plane. It repeats 12 Å of Al₀.₂₅Ga₀.₇₅N and 13 Å of amorphous SiO₂, with no vacuum. In the plane the Al₀.₂₅Ga₀.₇₅N has r²SCAN's lattice constant of GaN (a = 3.184 Å). About a quarter of each plane's cations are Al, at random, but its band edges are an ordered alloy's. The film is one small, fully bonded network of about 2.3 g/cm³, which stands in for the glass. Interface 1 has nine Ga–O and three Al–O bonds to the film. Interface 2 has seven N–Si and four N–Ga bonds to the film, with four Ga atoms in the film beside it. Both faces' bonding was chosen by counting electrons, to fill every bond and to offset the crystal's polarisation. The cell has one threefold Al atom and three threefold O atoms. The cell began with the bonds of a model of SiO₂ on the polar faces of GaN. That is one of 48 networks that were annealed by switching bonds under a model of springs, with six H atoms on chosen sorts of site. The learned potential PET-MAD relaxed the lowest, and r²SCAN chose among eight for a low energy, a clean gap, a small field in the channel and a usual density. The cell was aged until 47 anneals and pushes with PET-MAD proposed nothing that r²SCAN put 0.01 eV lower. r²SCAN then relaxed its atoms and its period. A real interface has many local structures, and this is only one.", "method": "Plane-wave PAW DFT in our DFT code, with waves that fade out about a cutoff of 510 eV and end at 561, the one k-point (¼, ¼, ¼) and 0.01 eV of Gaussian smearing. The meta-GGA r²SCAN and the screened hybrid HSE06 each relaxed all the atoms, at a fixed lattice. The learned potential PET-MAD, which knows no charge, relaxed 12 starts of the bare defect and 17 with the passivant, and proposed their forms. Rough neutral single points, and then the relaxed states' orbitals, suggested which charges could be stable with the Fermi level between about -0.9 and 5.3 eV on HSE06's scale below. No charge past ±4 was tried, nor past ±2 in a cell that differs from the clean one only by an O atom or an added H. r²SCAN relaxed the likeliest forms, and any that were built by rule, with the charge +1, 0 or −1 when bare and +4, +3, +2, +1 or 0 with the passivant. HSE06 relaxed the lowest of them, and further starts. Each charge's lowest state was then solved again with a free spin and a search for lower electronic states. A charge counts only if it stays at the defect, and its periodic images are removed by this study's own solution of Komsa and Pasquarello's model for layered dielectrics. The single points are only of the charges that HSE06 holds. So small a cell can't show a shallow level. A layer's band edges are calculated apart, in the same functional on a k-mesh, and lined up by the potential at its inner atoms. They are the bulk material's, and lack a thin layer's confinement, though a monolayer's are those of the lone sheet. A crystal's have r²SCAN's shift from spin–orbit coupling, which nothing else has, and a glass's lie in the tails of its bands. No energy has vibrations or temperature.", "known_errors": "Against 10 measured activation energies of H₂'s reaction with dangling bonds and of the H's loss, with zero-point terms, HSE06 was 0.35 eV off on average (16% of their size). That missed our marks, but beat predicting no change between like cases. The others' mean misses were: HISS 0.36 eV (17%), r²SCAN 0.39 eV (18%). At the Si and Ge of a channel, its barriers counted from H₂ in the gas were on average 0.33 eV too low (21%), and its energies to free an H atom 0.48 eV too high (18%). Some of the measured barriers count from H₂ dissolved in the oxide, which could move that first error by 0.1 eV (6%) either way. Those are all in Si, SiGe, SiC or SiO₂, and no other material's, passivant's or step's energy was checked. r²SCAN's anharmonic X–H stretches were on average 2.6% from 12 measured ones, some of them on free surfaces. That failed our check, as it did no better between like cases than predicting no change. Against 10 measured levels of dangling bonds at Si and SiC under SiO₂, HSE06 was 0.58 eV off on average (28% of the gap). That failed our check, as it did no better between like cases than predicting no change. On Si its +1/0 levels were on average 0.31 eV too low (28%), and its 0/−1 levels 0.13 eV too high (12%). On SiC those of a C adatom over a second-layer C, which may not be the measured centre, were 2.01 eV too high (62%). On the hollow site, which was tried afterwards, its +1/0 level was 0.43 eV too low (13%), and its 0/−1 level 0.92 eV too high (28%). Against 46 measured levels of main-group defects in bulk crystals, placed in the middle of such stacks' channels, HSE06 gave a value for 43, and was 0.13 eV off on average (7% of the gap). That missed our marks, but beat predicting no change between like cases. Against 24 measured levels of transition metals placed likewise, HSE06 was 0.18 eV off on average (13% of the gap). That passed our check. Against 9 measured levels in insulators, which are less surely assigned, HSE06 gave a value for 7, and was 0.54 eV off on average (8% of the insulator's calculated gap), mostly too low. That missed our marks, but beat predicting no change between like cases. Against 36 measured valence offsets at insulators, HSE06 was 0.73 eV off on average (36% of their size), mostly too low. That missed our marks, but beat predicting no change between like cases. HSE06's isotropic hyperfine couplings were a median of 22% from 9 measured ones. That missed our marks, but beat predicting no change between like cases. This stack's HSE06 barrier for holes from Al₀.₂₅Ga₀.₇₅N into amorphous SiO₂, at its (0001) face, is 2.27 eV (70%) under one laboratory's measurement. A 4×4 k-mesh moved r²SCAN's formation energies of seven defects by up to 0.03 eV (about 1%) in a stack on Si that is 12 Å wide, and a Si vacancy's by 0.18 eV (about 5%) in one of 11 Å. The search for forms had one round unless the method says two, and it can miss a lower one, above all in a glass. After one round, a harder search put some charge over 0.1 eV lower in r²SCAN in 18 of 70 random defects, by 0.55 eV on average (19% of those formation energies) and up to 1.3. After two, a third round did so in 8 of 50 others, by 0.47 eV on average (23% of those formation energies) and up to 1.0. A state with fewer than two unpaired electrons had our DFT code's light search for lower electronic states, and its standard one lowered none of 180 such states. In 139 defects, VASP's r²SCAN levels on the same structures differed by 0.02 eV on average (0.8% of the first layer's HSE06 gap). In 73 cases drawn at random, a wider search from another seed found a passivated form over 0.1 eV lower in r²SCAN for 21, by up to 3.44 eV (74% of its binding energy). In 69 cases, VASP's r²SCAN binding energy on the same structures differed by 0.03 eV on average (0.5%).", "notes": ["Where a charge has rebonded, that goes into its binding and reaction energies too.", "With the passivant: In HSE06's charge +2 every held start rebonded, so that the defect left the site at which it was made, or spread into the glass. A level to a charge that stayed includes that rearrangement, which needn't be undone when the carrier returns.", "With the passivant: In charge +2 it lies 0.7 Å into the amorphous SiO₂ from interface 2, the N face, (000-1), of Al₀.₂₅Ga₀.₇₅N under SiO₂."], "conventions": "Edges, levels and orbitals count from each functional's own valence edge of Al₀.₂₅Ga₀.₇₅N, where that layer comes nearest to the bare defect. A built-in field makes that edge vary with depth, which moves any energy that changes the charge. A binding energy is what it takes to remove the passivant, and a reaction energy is negative where passivation gives energy off. A solid element has its r²SCAN structure, a dense k-mesh, and no spin unless it's Cr, Mn, Fe, Co or Ni. An energy at an edge or at mid-gap has the Fermi level there in Al₀.₂₅Ga₀.₇₅N, and each defect in its lowest held charge. Atoms keep their numbers in the clean stack, added ones follow those, and z runs across the layers. Each near atom is at its periodic image nearest the defect, so a bond may cross the cell's edge. An IAO charge is an atom's charge in our DFT code's intrinsic atomic orbitals.", "band_edges_eV": {"HSE06": {"Al₀.₂₅Ga₀.₇₅N": {"valence": 0.0, "conduction": 3.72}, "amorphous SiO₂": {"valence": -0.88, "conduction": 6.59}}, "HISS": {"Al₀.₂₅Ga₀.₇₅N": {"valence": 0.0, "conduction": 4.6}, "amorphous SiO₂": {"valence": -1.09, "conduction": 7.45}}, "TASK": {"Al₀.₂₅Ga₀.₇₅N": {"valence": 0.0, "conduction": 3.68}, "amorphous SiO₂": {"valence": -0.72, "conduction": 7.78}}, "r²SCAN": {"Al₀.₂₅Ga₀.₇₅N": {"valence": 0.0, "conduction": 2.9}, "amorphous SiO₂": {"valence": -0.59, "conduction": 5.77}}, "G₀W₀ from HSE06, in the bulk crystal, on HSE06's scale, with no like correction to the defect's levels": {"known_error": "G₀W₀'s edges aren't shown to be better than the hybrids'. It has no vertex terms or vibrations, its gap of Si is 1.41 eV, or 26% over the 1.12 measured at room temperature, and a start from r²SCAN made seven crystals' gaps 6 to 15% narrower.", "Al₀.₂₅Ga₀.₇₅N": {"valence": -0.83, "conduction": 3.65}}}, "reaction_energy_at_mid-gap_eV": {"exchanging atoms with trigonal Se and N₂ molecules": {"HSE06": -0.25, "HISS": -0.3, "r²SCAN": 0.1}}, "effect on the gap of Al₀.₂₅Ga₀.₇₅N": {"bare, it has a deep level in the gap; with the passivant, it has a deep level in the gap, with a charge that has rebonded": ["HSE06", "HISS"], "bare, it has a deep level in the gap; with the passivant, it is neutral across the gap": ["TASK", "r²SCAN"]}, "lowest_held_charges_as_the_Fermi_level_rises_through_that_gap": {"bare": {"HSE06": ["0", "−1"], "HISS": ["0", "−1"], "TASK": ["0", "−1"], "r²SCAN": ["0", "−1"]}, "passivated": {"HSE06": ["+2", "0"], "HISS": ["+2", "0"], "TASK": ["0"], "r²SCAN": ["0"]}}, "charge_transition_levels_eV": {"bare": {"0/−1": {"HSE06": 1.78, "HISS": 2.23, "TASK": 1.32, "r²SCAN": 1.27}}, "passivated": {"+2/+1, which are never the lowest together in HSE06": {"HSE06": 0.59, "HISS": 0.83, "TASK": -0.29, "r²SCAN": -0.15}, "+2/0": {"HSE06": 0.5, "HISS": 0.71, "TASK": -0.19, "r²SCAN": -0.09}, "+1/0, which are never the lowest together in HSE06": {"HSE06": 0.41, "HISS": 0.59, "TASK": -0.08, "r²SCAN": -0.02}}}, "agreement_of_the_functionals": {"all_give_the_reaction_with_the_elements_one_sign": false}, "bare_at_mid-gap_in_HSE06": [{"charge": "−1", "net_spin_moment_mu_B": 0, "atoms": [{"atom": "N15", "bonds_angstrom": {"Al22": 1.797, "Al30": 1.802, "Ga29": 1.847}, "bond_angles_degrees": [116.4, 119.0, 119.4], "iao_charge": -1.06, "iao_charge_in_the_clean_stack": -0.94}], "largest_move_of_a_host_atom_angstrom": {"within 5 Å": 0.22, "beyond": 0.06}, "localised_orbitals": [{"eV": 1.27, "spin": "both", "filling": 1.0, "share_on_the_near_atoms": 0.91, "largest_shares": {"N15": 0.63}}], "included_correction_for_periodic_images_eV": 0.12}], "passivated_in_HSE06": [{"charge": "+2", "net_spin_moment_mu_B": 0, "atoms": [{"atom": "Se267", "bonds_angstrom": {"O164": 1.855, "Ga29": 2.581, "Al22": 2.647}, "bond_angles_degrees": [85.0, 91.8, 96.4], "iao_charge": 0.46}], "new_bonds_angstrom": {"Al22–Se267": 2.65, "Ga29–Se267": 2.58, "Al30–O166": 2.07, "O160–Si179": 2.05, "O164–Se267": 1.85, "Si179–O246": 1.91}, "largest_move_of_a_host_atom_angstrom": {"within 5 Å": 1.07, "beyond": 0.71}, "localised_orbitals": [{"eV": 2.62, "spin": "both", "filling": 0.0, "share_on_the_near_atoms": 0.75, "largest_shares": {"Se267": 0.23, "Al30": 0.18, "O164": 0.1, "O166": 0.07}}], "included_correction_for_periodic_images_eV": 0.54}, {"charge": "+1", "net_spin_moment_mu_B": 1, "atoms": [{"atom": "Se267", "bonds_angstrom": {"Al30": 2.368, "Ga29": 2.4, "Al22": 2.4}, "bond_angles_degrees": [96.4, 100.0, 101.1], "iao_charge": 0.11}, {"atom": "O166", "bonds_angstrom": {"Si208": 1.641, "Ga165": 1.857}, "bond_angles_degrees": [121.7], "iao_charge": -0.73, "iao_charge_in_the_clean_stack": -0.87}], "new_bonds_angstrom": {"Al22–Se267": 2.4, "Ga29–Se267": 2.4, "Al30–Se267": 2.37}, "largest_move_of_a_host_atom_angstrom": {"within 5 Å": 0.39, "beyond": 0.21}, "hirshfeld_spins": {"Se267": 0.41, "O166": 0.29}, "hyperfine_couplings_MHz": [{"atom": "Se267", "isotope": "Se-77", "isotropic": 778.8, "principal_values": [542.6, 554.3, 1239.4]}, {"atom": "O166", "isotope": "O-17", "isotropic": -105.5, "principal_values": [-211.4, -53.0, -52.2]}, {"atom": "Ga29", "isotope": "Ga-69", "isotropic": -31.6, "principal_values": [-50.4, -49.1, 4.5]}, {"atom": "N44", "isotope": "N-14", "isotropic": 4.0, "principal_values": [1.8, 1.8, 8.4]}], "localised_orbitals": [{"eV": 0.96, "spin": "down", "filling": 0.0, "share_on_the_near_atoms": 0.85, "largest_shares": {"Se267": 0.39, "O166": 0.27, "Ga29": 0.06}}], "included_correction_for_periodic_images_eV": 0.11}, {"charge": "0", "net_spin_moment_mu_B": 0, "atoms": [{"atom": "Se267", "bonds_angstrom": {"Ga29": 2.319, "Al22": 2.333, "Al30": 2.348}, "bond_angles_degrees": [95.9, 98.3, 98.6], "iao_charge": -0.11}], "new_bonds_angstrom": {"Al22–Se267": 2.33, "Ga29–Se267": 2.32, "Al30–Se267": 2.35, "Si179–O246": 2.1}, "largest_move_of_a_host_atom_angstrom": {"within 5 Å": 0.74, "beyond": 0.27}, "localised_orbitals": [{"eV": 0.09, "spin": "both", "filling": 1.0, "share_on_the_near_atoms": 0.66, "largest_shares": {"Se267": 0.29, "O166": 0.19}}], "included_correction_for_periodic_images_eV": 0.0, "near_atoms_angstrom": {"Se267": [0.0, 0.0, 0.0], "Ga29": [-0.49, -2.0, 1.07], "Al22": [1.98, 0.51, 1.12], "Al30": [-1.37, 1.41, 1.27], "O166": [-1.55, 1.59, -1.74], "O164": [1.65, -1.65, -1.83], "O216": [2.61, 0.91, -1.48], "N14": [-3.03, 0.83, 0.66], "N6": [3.14, -0.77, 0.37], "Si208": [-2.89, 1.0, -1.14], "N1": [2.21, 2.33, 0.68], "N9": [-0.84, 3.1, 0.71], "N13": [-2.31, -2.39, 0.3], "N3": [0.93, -3.17, 0.56], "O255": [-3.0, -0.56, -1.51], "Si179": [2.93, -0.72, -1.63], "Ga165": [-0.79, 3.13, -1.29]}}], "charges_tried_and_not_held_with_the_passivant": {"r²SCAN": {"+4": "a hole lay in the stack's own filled states, wholly or in part", "+3": "the charge or a change of bonds went elsewhere in the stack"}}, "run_times": ["r²SCAN relaxation in our DFT code, 5 runs (265 to 266 atoms): 43 to 494 s each on 16 vCPUs (AMD EPYC, Intel Xeon).", "search of the defect's forms with the learned potential PET-MAD, 2 runs (265 atoms): 180 to 288 s each on 16 vCPUs (AMD EPYC, Intel Xeon).", "r²SCAN single point with a search for lower states in our DFT code, 5 runs (265 to 266 atoms): 146 to 716 s each on 16 vCPUs (AMD EPYC, Intel Xeon).", "r²SCAN rough single points on the proposed forms in our DFT code, 3 runs (265 atoms): 121 to 307 s each on 16 vCPUs (AMD EPYC, Intel Xeon).", "HSE06 relaxation in our DFT code, 4 runs (265 to 266 atoms): 20 to 37 s each on one H100.", "HSE06 single point with a search for lower states in our DFT code, 4 runs (265 to 266 atoms): 35 to 56 s each on one H200.", "HSE06 relaxation in our DFT code (265 atoms): 359 s on 32 vCPUs (AMD EPYC).", "HSE06 relaxation in our DFT code, 2 runs (265 atoms): 611 to 1,121 s each on 16 vCPUs (AMD EPYC, Intel Xeon).", "HISS single point with a search for lower states in our DFT code, 2 runs (265 atoms): 50 to 69 s each on one H200.", "HISS single point with a search for lower states in our DFT code, 4 runs (265 to 266 atoms): 57 to 82 s each on one H100.", "TASK single point with a search for lower states in our DFT code, 3 runs (265 to 266 atoms): 122 to 253 s each on 16 vCPUs (AMD EPYC).", "r²SCAN relaxation in our DFT code, 18 runs (265 to 266 atoms): 13 to 54 s each on one H100.", "r²SCAN single point with a search for lower states in our DFT code, 3 runs (265 atoms): 15 to 18 s each on one H100.", "HSE06 single point with a search for lower states in our DFT code, 3 runs (265 atoms): 43 to 50 s each on one H100.", "TASK single point with a search for lower states in our DFT code, 3 runs (265 atoms): 13 to 17 s each on one H100."]}